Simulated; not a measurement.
{"material": "amorphous SiO₂/largely crystalline HfO₂ with an oxide layer of 75% Ce and 25% Ac", "family": "dipole layers between amorphous silica and largely crystalline hafnia", "design": {"dopant": "Ac", "codopant": "Ce", "share": 75}, "added_cations_1e14_per_cm2": {"Ac": 1.81, "Ce": 5.44}, "method": "Learned potentials made this structure. NEP89 quenched the two films, and PET-MAD relaxed them, and then, with every mass set to 25 u, melted the middle of the stack at 5000 K, held it at 3200 K for 4.5 ps, cooled it to 1400 K in 9 ps and then to 100 K, and relaxed it. r²SCAN at 500 eV (PAW, Γ point, dipole correction) then relaxed it for up to 12 steps, towards 0.12 eV/Å. Atoms tagged 0 stayed where the potentials put them, and those tagged 2 moved as one body. The undoped stacks' and crystalline oxides' values were calculated beforehand in the DFT code, with the same PAW files. A threshold shift is the vacuum step of a blank, which is the same stack with a layer of HfO₂, less this stack's.", "check_against_measurements": "This method missed its check: for six elements, differences between mean shifts were 0.32 V off, where 0.25 was allowed and predicting no change gives 0.44. That supports a large change's direction, and not its size. The other quantities are unchecked. No measured shift was compared for Ac. No measured shift was compared for Ce.", "limits": "There is no silicon channel, gate metal or fixed charge, and the layer was put at the interface by hand. The potentials have no explicit long-range electrostatics. PET-MAD's energies favour large dipoles more than r²SCAN's do, so it probably exaggerates differences between layers. The slab's free faces can set its gap. The melt's height is fixed by an assumed volume for each oxide, which the added thickness mostly repeats.", "note": "This is one small glass. Its step scatters from glass to glass by 0.6 to 1.2 V, depending on the layer, so only the mean of many is a prediction. A state's shares are as the DFT code divides it among the atoms, and another division would give other shares.", "zero_of_the_shifts": "The blank only adds HfO₂ to HfO₂, which should shift nothing, yet its vacuum step lies 0.26 ± 0.05 V from that of the stack with no layer, for an unknown cause. So the zero of these shifts is unsure by about that much, and those from the blank were mostly more negative than the measured ones.", "threshold_shift_of_all_cells_V": {"mean": -0.595, "standard_error": 0.069, "cells": 121, "mean_from_the_stack_with_no_layer": -0.328}, "r2SCAN": {"vacuum_step_hafnia_less_silica_eV": -1.277, "slab_gap_eV": 1.573, "highest_filled_state_shares": {"O": 0.9, "Si": 0.0, "Hf": 0.03, "Ac": 0.0, "Ce": 0.07}, "lowest_empty_state_shares": {"O": 0.03, "Si": 0.0, "Hf": 0.0, "Ac": 0.0, "Ce": 0.97}, "threshold_shift_V": -0.425, "largest_force_left_eV_per_angstrom": 0.099, "dopants": {"Ac": {"effective_coordination_number": 5.55, "oxygen_bond_angstrom": 2.532, "share_of_its_oxygens_on_Si": 0.54, "share_of_its_oxygens_on_Hf": 0.38}, "Ce": {"effective_coordination_number": 5.55, "oxygen_bond_angstrom": 2.263, "share_of_its_oxygens_on_Si": 0.32, "share_of_its_oxygens_on_Hf": 0.64}}, "Si_O_Si_bridges": 40, "oxygens_on_one_Si": 16, "O_O_bonds": 0}, "structure_from_the_learned_potentials": {"cell_angstrom": [10.5, 10.5, 30.0], "elements": "O O O O O Si Si Si Si O Si Si O O O O O O O O Si Si O O Si Si O O O O Si O O Si Si O O Si O O Si Si Si Si O Si O O O O O O Si Si O O O Si O O O O O Si O O O O O Si O O Hf O Hf Hf Hf Hf O O O O O O O O O O O Hf O O O O O O O O O O O O O O Hf Hf Hf O O O O O Hf Hf Hf O O O O O Hf Hf Hf Hf Hf Hf O Hf O Hf Hf O O O O O Hf Hf O O Hf O O O Ac O O Ce Ce Ac O O O O O O O O O Ce O Ce Ce O O O Ce", "tags": "01101001111001001110010101100011110000111111101110000111000000000011100122111121112121122122212112121221121221212121121212212222112211112122211211111111111111111111111", "positions_angstrom": [[1.5, 6.109, 8.808], [9.43, 1.591, 12.261], [3.18, 3.912, 11.608], [9.453, 1.032, 5.481], [0.066, 9.691, 11.944], [4.208, 8.184, 6.486], [9.647, 2.476, 6.276], [9.089, 7.17, 13.849], [0.513, 8.145, 11.808], [3.569, 9.172, 10.369], [8.205, 4.562, 9.602], [3.072, 6.487, 8.674], [7.533, 4.379, 8.177], [8.848, 4.211, 12.556], [8.498, 3.562, 5.862], [2.8, 2.696, 7.8], [2.273, 1.767, 10.078], [0.547, 3.466, 11.35], [4.607, 7.531, 12.422], [9.347, 2.106, 7.839], [7.524, 4.675, 6.59], [9.496, 3.04, 11.564], [7.769, 8.031, 7.919], [7.126, 2.859, 15.425], [6.704, 9.218, 7.949], [0.029, 6.639, 9.106], [4.686, 2.905, 13.927], [3.265, 4.152, 5.715], [8.193, 6.123, 6.206], [9.105, 8.671, 5.679], [2.048, 2.787, 11.354], [6.342, 4.97, 13.268], [9.321, 0.456, 9.951], [5.717, 2.157, 15.054], [9.963, 10.041, 5.992], [0.976, 9.902, 5.473], [5.645, 8.907, 6.764], [2.952, 1.328, 8.664], [4.988, 0.294, 11.601], [3.929, 1.513, 18.654], [2.557, 8.857, 17.315], [3.53, 7.818, 11.259], [9.262, 0.098, 11.539], [7.565, 5.291, 12.308], [9.553, 5.422, 9.472], [2.338, 2.895, 6.243], [5.8, 0.781, 14.169], [3.624, 6.6, 10.189], [8.741, 8.603, 14.467], [3.351, 7.867, 7.839], [0.69, 3.065, 6.111], [9.98, 10.101, 7.614], [4.397, 5.188, 6.354], [4.814, 10.173, 10.099], [5.986, 9.254, 9.437], [3.963, 9.701, 17.415], [5.934, 4.643, 6.15], [2.359, 10.478, 6.088], [3.961, 5.355, 7.922], [3.424, 9.337, 5.666], [2.252, 0.192, 7.72], [2.692, 1.472, 5.493], [4.458, 0.77, 8.928], [8.807, 7.499, 6.812], [10.143, 7.243, 7.676], [4.354, 6.725, 5.739], [0.003, 7.668, 10.34], [8.616, 3.12, 10.22], [7.228, 5.229, 10.715], [9.003, 0.622, 8.396], [7.481, 0.161, 7.966], [10.476, 7.193, 13.012], [3.944, 4.978, 24.099], [5.094, 3.227, 24.523], [7.961, 8.466, 20.396], [2.99, 1.193, 16.706], [0.329, 3.243, 18.122], [3.915, 1.194, 13.173], [10.343, 3.237, 24.527], [6.629, 1.242, 18.81], [1.892, 2.891, 16.528], [1.556, 3.234, 20.88], [2.651, 3.235, 24.474], [4.793, 5.244, 15.588], [5.414, 4.978, 22.71], [1.755, 8.694, 18.792], [9.162, 2.184, 19.057], [5.413, 8.48, 22.707], [10.34, 10.236, 24.522], [7.949, 1.866, 17.166], [7.898, 10.234, 24.473], [7.94, 8.484, 22.516], [5.414, 1.482, 22.704], [6.949, 3.79, 18.003], [2.649, 10.232, 24.47], [4.47, 8.153, 19.54], [6.646, 7.451, 15.628], [2.693, 1.487, 22.515], [1.585, 10.067, 16.8], [2.691, 8.486, 22.51], [9.226, 10.145, 20.133], [5.091, 10.23, 24.52], [5.088, 6.728, 24.522], [6.972, 8.869, 18.677], [2.86, 8.589, 20.5], [1.279, 10.237, 22.997], [5.252, 9.944, 19.052], [7.942, 4.983, 22.518], [10.339, 6.733, 24.523], [4.094, 3.066, 20.684], [7.897, 6.737, 24.473], [1.462, 10.268, 20.837], [6.532, 3.231, 22.998], [7.952, 1.327, 20.392], [1.282, 3.237, 22.999], [7.044, 0.174, 16.377], [6.778, 6.798, 20.841], [7.943, 1.486, 22.516], [6.706, 10.191, 20.893], [7.901, 3.234, 24.474], [2.912, 4.738, 20.39], [3.941, 8.48, 24.096], [9.192, 8.483, 24.101], [5.34, 2.988, 19.05], [6.528, 6.73, 22.998], [9.195, 4.983, 24.102], [2.647, 6.735, 24.466], [3.947, 1.48, 24.098], [1.973, 6.666, 20.713], [2.676, 1.48, 20.383], [6.53, 10.232, 22.997], [0.163, 8.486, 22.711], [1.821, 4.658, 18.733], [6.804, 3.122, 20.705], [0.591, 5.242, 16.758], [3.993, 10.382, 20.59], [9.195, 1.486, 24.102], [0.145, 10.242, 18.639], [0.165, 1.489, 22.711], [2.692, 4.98, 22.513], [1.277, 6.734, 22.994], [3.217, 0.523, 14.83], [9.824, 4.665, 19.219], [0.163, 4.984, 22.709], [0.172, 4.056, 14.709], [4.828, 2.161, 16.425], [2.599, 7.35, 16.796], [7.007, 5.432, 16.174], [0.247, 6.567, 18.547], [6.4, 9.044, 13.408], [7.917, 9.894, 11.942], [9.046, 5.896, 14.844], [2.085, 7.892, 11.969], [2.395, 5.013, 14.455], [9.366, 0.353, 17.263], [2.098, 1.822, 12.653], [7.979, 6.839, 12.652], [4.346, 4.753, 18.76], [9.901, 8.431, 17.867], [4.132, 5.076, 13.294], [9.353, 7.033, 20.192], [8.052, 8.893, 16.691], [3.012, 5.133, 16.73], [1.32, 1.473, 18.718], [9.564, 3.03, 16.571], [8.043, 6.284, 17.799], [7.874, 5.183, 19.869]]}, "structure_after_r2SCAN": {"cell_angstrom": [10.5, 10.5, 30.0], "elements": "O O O O O Si Si Si Si O Si Si O O O O O O O O Si Si O O Si Si O O O O Si O O Si Si O O Si O O Si Si Si Si O Si O O O O O O Si Si O O O Si O O O O O Si O O O O O Si O O Hf O Hf Hf Hf Hf O O O O O O O O O O O Hf O O O O O O O O O O O O O O Hf Hf Hf O O O O O Hf Hf Hf O O O O O Hf Hf Hf Hf Hf Hf O Hf O Hf Hf O O O O O Hf Hf O O Hf O O O Ac O O Ce Ce Ac O O O O O O O O O Ce O Ce Ce O O O Ce", "tags": "01101001111001001110010101100011110000111111101110000111000000000011100122111121112121122122212112121221121221212121121212212222112211112122211211111111111111111111111", "positions_angstrom": [[1.5, 6.109, 8.808], [9.5, 1.551, 12.232], [3.242, 3.88, 11.521], [9.453, 1.032, 5.481], [0.088, 9.636, 11.974], [4.208, 8.184, 6.486], [9.647, 2.476, 6.276], [9.187, 6.939, 13.791], [0.547, 8.096, 11.791], [3.601, 9.159, 10.401], [8.228, 4.532, 9.586], [3.072, 6.487, 8.674], [7.533, 4.379, 8.177], [8.88, 4.117, 12.496], [8.498, 3.562, 5.862], [2.8, 2.696, 7.8], [2.271, 1.71, 10.093], [0.581, 3.444, 11.299], [4.64, 7.459, 12.435], [9.347, 2.106, 7.839], [7.524, 4.675, 6.59], [9.537, 2.979, 11.488], [7.769, 8.031, 7.919], [7.141, 2.655, 15.352], [6.704, 9.218, 7.949], [0.032, 6.641, 9.102], [4.615, 2.806, 13.95], [3.265, 4.152, 5.715], [8.193, 6.123, 6.206], [9.105, 8.671, 5.679], [2.084, 2.771, 11.336], [6.369, 4.742, 13.212], [9.326, 0.414, 9.95], [5.681, 2.055, 15.018], [9.963, 10.041, 5.992], [0.976, 9.902, 5.473], [5.645, 8.907, 6.764], [2.952, 1.328, 8.664], [5.014, 0.322, 11.565], [4.072, 0.893, 18.514], [2.671, 8.356, 17.127], [3.568, 7.793, 11.273], [9.29, 0.043, 11.539], [7.581, 5.154, 12.275], [9.555, 5.425, 9.485], [2.338, 2.895, 6.243], [5.737, 0.7, 14.127], [3.638, 6.592, 10.185], [8.89, 8.38, 14.425], [3.351, 7.867, 7.839], [0.69, 3.065, 6.111], [9.98, 10.101, 7.614], [4.397, 5.188, 6.354], [4.83, 10.168, 10.091], [5.984, 9.236, 9.423], [4.095, 9.17, 17.189], [5.934, 4.643, 6.15], [2.359, 10.478, 6.088], [3.961, 5.355, 7.922], [3.424, 9.337, 5.666], [2.252, 0.192, 7.72], [2.692, 1.472, 5.493], [4.458, 0.77, 8.928], [8.807, 7.499, 6.812], [10.143, 7.243, 7.676], [4.354, 6.725, 5.739], [0.03, 7.696, 10.307], [8.656, 3.073, 10.155], [7.215, 5.143, 10.695], [9.003, 0.622, 8.396], [7.481, 0.161, 7.966], [10.526, 7.024, 12.897], [4.028, 4.424, 23.918], [5.178, 2.673, 24.343], [8.065, 7.923, 20.212], [3.007, 0.748, 16.626], [0.424, 2.778, 17.989], [3.901, 1.079, 13.13], [10.428, 2.683, 24.347], [6.744, 0.72, 18.6], [1.986, 2.469, 16.384], [1.658, 2.681, 20.699], [2.736, 2.681, 24.294], [4.914, 5.015, 15.513], [5.498, 4.424, 22.529], [1.915, 8.216, 18.626], [9.26, 1.76, 18.974], [5.497, 7.926, 22.527], [10.424, 9.682, 24.342], [8.062, 1.447, 16.994], [7.982, 9.68, 24.293], [8.024, 7.93, 22.335], [5.499, 0.928, 22.524], [7.087, 3.311, 17.911], [2.733, 9.678, 24.29], [4.584, 7.61, 19.343], [6.813, 7.117, 15.576], [2.777, 0.933, 22.335], [1.686, 9.575, 16.647], [2.775, 7.932, 22.33], [9.308, 9.641, 20.022], [5.175, 9.677, 24.34], [5.172, 6.175, 24.342], [7.081, 8.392, 18.497], [2.988, 8.034, 20.326], [1.363, 9.683, 22.817], [5.341, 9.421, 18.897], [8.026, 4.429, 22.338], [10.424, 6.179, 24.343], [4.193, 2.507, 20.482], [7.981, 6.183, 24.293], [1.525, 9.74, 20.626], [6.616, 2.677, 22.818], [8.034, 0.797, 20.214], [1.366, 2.683, 22.819], [7.248, -0.176, 16.047], [6.885, 6.252, 20.658], [8.028, 0.932, 22.336], [6.776, 9.648, 20.708], [7.985, 2.68, 24.294], [3.027, 4.19, 20.232], [4.026, 7.926, 23.916], [9.276, 7.93, 23.921], [5.439, 2.46, 18.834], [6.612, 6.176, 22.818], [9.279, 4.429, 23.922], [2.732, 6.182, 24.286], [4.031, 0.926, 23.918], [2.076, 6.123, 20.519], [2.798, 0.94, 20.218], [6.614, 9.678, 22.817], [0.247, 7.932, 22.531], [1.966, 4.136, 18.576], [6.869, 2.581, 20.542], [0.624, 4.744, 16.709], [4.08, 9.816, 20.458], [9.28, 0.932, 23.922], [0.298, 9.732, 18.605], [0.249, 0.935, 22.531], [2.777, 4.426, 22.333], [1.361, 6.18, 22.814], [3.222, 0.238, 14.716], [9.997, 4.176, 19.16], [0.247, 4.431, 22.529], [0.278, 3.674, 14.566], [4.841, 1.979, 16.436], [2.637, 6.83, 16.655], [7.138, 5.105, 16.08], [0.373, 6.07, 18.447], [6.508, 8.962, 13.525], [7.944, 9.866, 11.98], [9.18, 5.667, 14.789], [2.122, 7.879, 11.978], [2.483, 4.734, 14.416], [9.474, -0.083, 17.259], [2.106, 1.888, 12.699], [7.989, 6.678, 12.674], [4.476, 4.254, 18.625], [10.021, 7.98, 17.84], [4.182, 4.998, 13.229], [9.488, 6.528, 20.111], [8.268, 8.54, 16.597], [3.161, 4.614, 16.626], [1.477, 0.984, 18.506], [9.675, 2.54, 16.411], [8.198, 5.786, 17.766], [8.008, 4.601, 19.755]]}, "run_times": ["melt and quench of 2 cells with the learned potential PET-MAD, 64 runs (167 atoms): 2,176 to 5,663 s each on 4 vCPUs (AMD EPYC, Intel Xeon).", "r²SCAN relaxation, 126 runs (167 atoms): 623 to 8,731 s each on 16 vCPUs (AMD EPYC, Intel Xeon).", "HSE06 single point, 4 runs (167 atoms): 1,169 to 1,828 s each on 16 vCPUs (AMD EPYC, Intel Xeon).", "r²SCAN relaxation, with no result as it passed its time limit: 21,604 s on 16 vCPUs (Intel Xeon)."]}